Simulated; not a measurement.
{"formula": "AlF3", "space_group": "R-3c", "property": "electronic permittivity and Born charges", "method": {"name": "HSE06 perturbation theory, with the ions held, on the structure from r²SCAN", "program": "dft", "known_error": "In our tests of HSE06 on 19 crystals without moments, the electronic permittivity was typically 2% from the measured one, and at worst 35% too low."}, "notes": ["The indices and the reflectance, at normal incidence, hold well below the gap and above the vibrations, and the polarisability is by Clausius and Mossotti's relation. A single permittivity is a mean over directions, and the single index and the reflectance follow from the mean electronic permittivity. The principal indices are listed lowest first, and the birefringence is their spread.", "Tensors have x along a and y in the plane of a and b, and a Born tensor is that of the atom at its site's listed position, with a row for each direction of the field.", "The structure's stability wasn't tested in HSE06.", "The remaining notes are on the crystal's structure and ground state.", "The gap of a halide in r²SCAN is typically 25 to 35% too narrow, by our tests."], "structure": {"cell": {"a": 4.883, "c": 12.482}, "sites": [["Al", "6b", 0, 0, 0], ["F", "18e", 0.4134, 0, 0.25]], "relaxed_in": "r²SCAN", "starting_structure": "a measured one from the Crystallography Open Database"}, "values": {"electronic_permittivity": 1.91, "refractive_index": 1.38, "principal_refractive_indices": [1.38, 1.38, 1.382], "birefringence": 0.002, "reflectance_below_the_gap": 0.026, "electronic_polarisability_Å3_per_formula_unit": 2.38, "electronic_permittivity_tensor": [[1.9, 0, 0], [0, 1.9, 0], [0, 0, 1.91]], "born_charges_e": [{"site": "Al", "mean": 2.98, "tensor": [[2.97, -0.12, 0], [0.12, 2.97, 0], [0, 0, 3.01]]}, {"site": "F", "mean": -0.99, "tensor": [[-0.73, 0, 0], [0, -1.25, -0.4], [0, -0.4, -1.0]]}]}, "measured": ["The measured refractive index is 1.377, for light of 589 nm polarised along c (quoted by Jacobsen et al., Mineralogical Magazine, 2014).", "The measured refractive index is 1.377, for light of 589 nm polarised in the basal plane (quoted by Jacobsen et al., Mineralogical Magazine, 2014).", "An index that is measured with visible or near-infrared light lies above its long-wavelength limit, and the more so the nearer the light is to the gap.", "Measured: refractive index 1.38 (average index)."], "ground_state": {"method": "r²SCAN", "program": "dft", "energy_above_hull_meV_per_atom": 0, "magnetic_order": "none"}, "run_times": {"this_property": ["HSE06 single point (8 atoms, 3×3×3 k-mesh): 4 s on 16 vCPUs (Intel Xeon).", "HSE06 DFPT permittivity and Born charges with their ground state (8 atoms, 3×3×3 k-mesh, 4×4×4 k-mesh for the field's response in a reduced basis, 3×3×3 k-mesh for the exact exchange in that response): 2.7 min on 16 vCPUs (AMD EPYC).", "Together these used 44 vCPU-minutes."]}}